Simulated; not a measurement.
{"formula": "Li3YPu2S6", "space_group": "C2/m", "property": "relaxed structure and formation energy", "method": {"name": "r²SCAN", "program": "dft", "known_error": "On compounds of Pa to Cm in our tests, with or without rVV10, it missed over 50 measured formation enthalpies by 0.07 to 0.08 eV per atom and 147 volumes by 2.2% on average."}, "notes": ["A learned potential took the relaxation's first steps, and DFT finished it. No distortion of lower symmetry was looked for, except any that an order of spins or orbitals brings, so the crystal may be unstable against one.", "The values with spin–orbit coupling rest on a further run, with no atom moved and the spins started along c. All the others leave it out. With Pa to Cm we haven't tested the coupling's effect on the formation energy against measurement, and it can differ much between functionals and between programs.", "The hull is built from a list of measured and predicted phases of these elements, in the same method. Most of those were relaxed by a learned potential and then loosely by DFT, which in a few left the potential's cell as it was.", "In our tests the cohesive energies of 22 transition metals missed by 0.4 eV per atom on average, and a compound carries its elements' errors in proportion.", "In our tests the cohesive energies of Th to Cm missed by up to 1 eV per atom.", "The density takes Pu's mass number as 244.", "A label such as Li1 counts that element's sites, in the structure's order.", "The formation energy is relative to bcc Li, hcp Y (ferromagnetic in r²SCAN, unlike the real metal; the moments lower that metal by about 40 meV per Y atom), distorted δ-Pu (not its usual form, antiferromagnetic in r²SCAN, unlike the real metal) and orthorhombic S₈.", "Our list of phases has no other structure of this formula, so none was compared.", "A partly filled 5f shell has several states in r²SCAN, and a calculation can end in one that is up to 0.1 eV per atom above the lowest, with another gap and another ranking of the magnetic orders.", "The moments on plutonium are the spins alone, without the orbital moment, which opposes the spin and is usually as large or larger. The real moments on plutonium, and their order, may be quite different, or they may vanish. With five 5f electrons plutonium's real moment is about 1 μB at most, and with six it is zero, so a larger spin here doesn't mean a larger real moment.", "Plutonium has no stable isotope, so this crystal is radioactive.", "Its gap is called direct or indirect in the zone of the magnetic cell, which is 4 times as large as the crystal's primitive cell and folds its bands. r²SCAN puts the filled 5f levels of plutonium too high and the empty ones too low, so the real gap may be much wider than r²SCAN's.", "With spin–orbit coupling a gap in r²SCAN is usually too narrow, so it needn't be nearer the real one than the gap without.", "r²SCAN can choose the wrong magnetic order, or give one to a crystal that really has none."], "caution": "Some of these results are doubtful; see the notes after them.", "structure": {"cell": {"a": 6.905, "b": 11.956, "c": 6.574, "beta": 110.46}, "sites": [["Li", "2a", 0, 0, 0], ["Li", "4g", 0, 0.3379, 0], ["Y", "2d", 0, 0.5, 0.5], ["Pu", "4h", 0, 0.1671, 0.5], ["S", "4i", 0.2556, 0, 0.7508], ["S", "8j", 0.2521, 0.1638, 0.2482]], "relaxed_in": "r²SCAN", "before_relaxation": {"source": "a calculated one from the Alexandria database", "space_group": "C2/m", "cell": {"a": 6.839, "b": 11.843, "c": 6.545, "beta": 110.39}, "sites": [["Li", "2a", 0, 0, 0], ["Li", "4g", 0, 0.3338, 0], ["Y", "2d", 0, 0.5, 0.5], ["Pu", "4h", 0, 0.1667, 0.5], ["S", "4i", 0.2511, 0, 0.7516], ["S", "8j", 0.2498, 0.1665, 0.249]]}}, "values": {"formation_energy_eV_per_atom": -1.979, "energy_above_hull_meV_per_atom": 9, "cohesive_energy_eV_per_atom": 4.73, "band_gap_eV": 0.89, "gap_is_direct": true, "least_direct_gap_eV": 0.89, "density_g_per_cm3": 5.16, "volume_Å3_per_atom": 21.19, "magnetic_order": "antiferromagnetic", "kind_of_order_is_decided_in_this_method": true, "net_moment_μB_per_formula_unit": 0.0, "formation_energy_with_spin_orbit_eV_per_atom": -1.967, "band_gap_with_spin_orbit_eV": 0.72, "dimensions_of_bonding": 3, "is_polar": false, "nearest_neighbours_Å": {"Li–S": 2.71, "Y–S": 2.74, "Pu–S": 2.79}, "neighbours": {"Li1": "6 S (4 at 2.75 and 2 at 2.80 Å) [LiS₆ octahedron]", "Li2": "6 S (2 at 2.71, 2 at 2.75 and 2 at 2.84 Å) [LiS₆ octahedron, angles 86 to 93°]", "Y": "6 S at 2.74 Å [YS₆ octahedron]", "Pu": "6 S at 2.79 Å [PuS₆ octahedron]", "S1": "3 Li (2 at 2.71 and 1 at 2.80 Å), 1 Y at 2.74 Å and 2 Pu at 2.79 Å", "S2": "1 Y at 2.74 Å, 3 Li (2 at 2.75 and 1 at 2.84 Å) and 2 Pu at 2.79 Å"}, "shortest_distances_of_other_pairs_Å": {"Li–Y": 3.82, "Li–Pu": 3.85, "Li–Li": 3.88, "Y–Pu": 3.98, "Pu–Pu": 3.98}, "lowest_mixture_of_other_formulas": [{"formula": "Pu2S3", "space_group": "Pnma", "share_of_atoms": 0.417, "formation_energy_eV_per_atom": -2.167, "structure_is_by_analogy": true}, {"formula": "LiYS2", "space_group": "R-3m", "share_of_atoms": 0.333, "formation_energy_eV_per_atom": -2.123, "structure_is_from": "the Materials Project"}, {"formula": "Li2S", "space_group": "Fm-3m", "share_of_atoms": 0.25, "formation_energy_eV_per_atom": -1.511, "structure_is_from": "the Materials Project"}], "energy_above_that_mixture_meV_per_atom": 9}, "notes_on_the_results": {"notes": ["Through its 6 S, each Li shares edges with 6 Li, 2 Y and 4 Pu, and corners with 2 Y and 4 Pu. Through its 6 S, Y shares edges with 6 Li and 6 Pu, and corners with 6 Li. Through its 6 S, Pu shares edges with 6 Li, 3 Y and 3 Pu, and corners with 6 Li.", "In its magnetic order, a distortion shifts atoms by up to 0.01 Å, which is averaged out in the structure that is given.", "Its band edges weren't searched for again with spin–orbit coupling, so its gap with that may be too wide."]}, "run_times": {"relaxation_and_ground_state": ["The learned potential PET-OMat, first guess at the structure, which DFT may not use (12 atoms): 9 s on 4 vCPUs (AMD EPYC).", "r²SCAN single point, 4 runs (12 atoms, spin-polarised): from 56 s (36 k-points) to 2.1 min (60 k-points, light settings) on 4 vCPUs (Intel Xeon), summing to 5.6 min.", "r²SCAN single point, 16 runs (spin-polarised): from 25 s (24 atoms, 32 k-points, light settings) to 13 min (48 atoms, 48 k-points) on 16 vCPUs (Intel Xeon), summing to 24 min.", "r²SCAN relaxation, 3 runs (spin-polarised): from 1.8 min (24 atoms, 40 k-points, 5 steps) to 9.4 min (48 atoms, 24 k-points, 4 steps) on 16 vCPUs (Intel Xeon), summing to 15 min.", "r²SCAN single point with band energies, 3 runs (48 atoms, spin-polarised): from 8.3 min (16 k-points, bands at 10 k-points) to 17 min (48 k-points, bands at 53 k-points) on 16 vCPUs (Intel Xeon), summing to 38 min.", "r²SCAN+SOC single point with band energies (48 atoms, 16 k-points, bands at 10 k-points): 44 min on 32 vCPUs (Intel Xeon).", "Together these used 44 vCPU-hours."]}}